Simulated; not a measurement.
{"material": "amorphous Si₁O₁.₇₁N₀.₁₉ on In₂AsP", "family": "amorphous insulators on silicon, germanium and other cubic channels", "design": {"channel": "In2AsP", "host": "Si", "guest": null, "share": 0.5, "nitrogen": 0.1}, "what": "one periodic stack of amorphous Si₁O₁.₇₁N₀.₁₉ and In₂AsP(001), with two interfaces", "formula": "In48As20N12O110P20Si58", "method": "A stack is periodic, with two abrupt interfaces on In₂AsP(001), and has no native oxide, interlayer, hydrogen or fixed charge. Both of the channel's faces end in In. The insulator has just enough extra anions to take the electrons of the faces' cut bonds. The channel is an unstrained, ordered cell of eight atoms, and not a random alloy. The insulator was melted and quenched between the faces by the learned potential PET-MAD, with every mass set to 25 u, under restraints that keep the channel whole, its back bonds free of anions, the anions apart and the film unpolarised. Then r²SCAN relaxed it for up to about eight steps at one k-point, with the channel's inner planes held, and lined up the two sides by the potentials at their atoms. The insulator's edges are medians over 6 cells of the glass alone, which PET-MAD quenched and r²SCAN relaxed. They are from PBE0 with 1/ε∞ of exact exchange, in one snapshot of PET-MAD's zero-point and 300 K vibrations. The channel's edges are HSE06's at r²SCAN's lattice, with the valence edge raised as spin–orbit coupling raises r²SCAN's. The code is our DFT code, but for the channel's lattice and spin–orbit shift and the glass's ε∞, which are VASP's.", "check_against_measurements": {"summary": "This method failed its check, against internal photoemission from one group on 12 channels and photoemission from seven groups on silicon. Between channels, a change in the insulator's conduction edge over the channel's valence edge was 0.68 eV off (root mean square), where 0.5 was allowed and predicting no change gives 0.70. A change of insulator was 0.69 eV off for electrons, against 0.64, and 0.87 for holes, against 0.92. Without silica, both were about twice as far off as predicting no change. Against internal photoemission, the conduction edges of insulators other than silica lay 0.5 eV too low on silicon, on average, and 0.5 eV too high on germanium. Barriers for holes were 0.7 eV too high on average, and Al₂O₃'s and HfO₂'s on silicon 0.9 to 2.3 eV too high. Nine of the alloy channels weren't compared, SiGe among them. The channel's gap, which the barrier for electrons subtracts, is unchecked, as are the density, the permittivity and the bonds.", "properties": {}}, "caveats": ["The potential feels no long-range field, and it sets where the ions near the interface end up, and so the interface's dipole. Melting eight pairs again in r²SCAN moved their mean barriers by up to 0.7 eV, and the standard errors leave that out.", "A stack has a gap if r²SCAN gives it over 0.3 eV at its one k-point. The others are averaged in, and the mean is unsound if they are the majority.", "By our own rule, a cell is partly crystallised if its cations' strongest Bragg peak is over half a perfect crystal's. Glassy ones have 0.15 to 0.4 of it, and some lie between.", "The hybrid's gaps of these glasses can miss those of real films by about 2 eV either way. Silica's is 9.9 eV against a measured 8.9 (Afanas'ev and Stesmans, 2000)."], "this_stack": {"electron_barrier_ev": 4.385, "hole_barrier_ev": 3.418, "r2scan_gap_at_one_k_point_ev": 1.123}, "mean_of_all_stacks": {"electron_barrier_ev": 4.874, "hole_barrier_ev": 2.929, "percent_with_a_gap": 50.0}, "partly_crystallised": false, "strongest_bragg_peak_of_the_cations": 0.134, "mean_atom_of_the_channel_faces": {"bonds_to_insulator_anions": 2.312, "bonds_to_insulator_cations": 0.188, "bonds_along_the_face": 0.0, "share_with_under_four_bonds": 0.125}, "largest_force_left_ev_angstrom": 0.104, "quench_ps": 13.8, "structure_from_learned_potential": {"lattice_angstrom": [[12.012, 0.0, 0.0], [0.0, 12.012, 0.0], [0.0, 0.0, 33.748]], "sites_fractional": [["In", 0.0234, 0.9984, 0.431], ["In", 0.2496, 0.2385, 0.4475], ["In", 0.9789, 0.4843, 0.4363], ["In", 0.2147, 0.6583, 0.4545], ["In", 0.5015, 0.978, 0.4344], ["In", 0.749, 0.2696, 0.445], ["In", 0.5113, 0.5233, 0.4399], ["In", 0.7721, 0.7776, 0.461], ["P", 0.1276, 0.3681, 0.403], ["As", 0.3771, 0.1262, 0.399], ["P", 0.1384, 0.8506, 0.4009], ["As", 0.3627, 0.6263, 0.398], ["P", 0.6263, 0.3865, 0.3988], ["As", 0.8807, 0.1412, 0.399], ["P", 0.649, 0.8671, 0.4004], ["As", 0.8593, 0.6357, 0.4026], ["In", 0.0086, 0.2542, 0.3538], ["In", 0.2442, 0.9941, 0.3567], ["In", 0.0012, 0.748, 0.3565], ["In", 0.2429, 0.4951, 0.3548], ["In", 0.5073, 0.2535, 0.3559], ["In", 0.7518, 0.0055, 0.3564], ["In", 0.5098, 0.7561, 0.3572], ["In", 0.7474, 0.5064, 0.3546], ["P", 0.125, 0.125, 0.3114], ["As", 0.375, 0.375, 0.3114], ["P", 0.125, 0.625, 0.3114], ["As", 0.375, 0.875, 0.3114], ["P", 0.625, 0.125, 0.3114], ["As", 0.875, 0.375, 0.3114], ["P", 0.625, 0.625, 0.3114], ["As", 0.875, 0.875, 0.3114], ["In", 0.004, 0.0, 0.2669], ["In", 0.246, 0.25, 0.2669], ["In", 0.004, 0.5, 0.2669], ["In", 0.246, 0.75, 0.2669], ["In", 0.504, 0.0, 0.2669], ["In", 0.746, 0.25, 0.2669], ["In", 0.504, 0.5, 0.2669], ["In", 0.746, 0.75, 0.2669], ["P", 0.125, 0.375, 0.2225], ["As", 0.375, 0.125, 0.2225], ["P", 0.125, 0.875, 0.2225], ["As", 0.375, 0.625, 0.2225], ["P", 0.625, 0.375, 0.2225], ["As", 0.875, 0.125, 0.2225], ["P", 0.625, 0.875, 0.2225], ["As", 0.875, 0.625, 0.2225], ["In", 0.004, 0.25, 0.178], ["In", 0.246, 0.0, 0.178], ["In", 0.004, 0.75, 0.178], ["In", 0.246, 0.5, 0.178], ["In", 0.504, 0.25, 0.178], ["In", 0.746, 0.0, 0.178], ["In", 0.504, 0.75, 0.178], ["In", 0.746, 0.5, 0.178], ["P", 0.125, 0.125, 0.1335], ["As", 0.375, 0.375, 0.1335], ["P", 0.125, 0.625, 0.1335], ["As", 0.375, 0.875, 0.1335], ["P", 0.625, 0.125, 0.1335], ["As", 0.875, 0.375, 0.1335], ["P", 0.625, 0.625, 0.1335], ["As", 0.875, 0.875, 0.1335], ["In", 0.0071, 0.0009, 0.0909], ["In", 0.2563, 0.2392, 0.093], ["In", 0.0004, 0.5079, 0.0872], ["In", 0.2417, 0.752, 0.09], ["In", 0.5019, 0.0044, 0.0898], ["In", 0.7374, 0.2576, 0.0889], ["In", 0.5093, 0.4981, 0.0879], ["In", 0.76, 0.7346, 0.0891], ["P", 0.1333, 0.3655, 0.0538], ["As", 0.3989, 0.1503, 0.0469], ["P", 0.1249, 0.8806, 0.0453], ["As", 0.3781, 0.6315, 0.0466], ["P", 0.6244, 0.3753, 0.0387], ["As", 0.8878, 0.1431, 0.0482], ["P", 0.6265, 0.8651, 0.0506], ["As", 0.8732, 0.6209, 0.0356], ["In", 0.0059, 0.2807, 0.0003], ["In", 0.2634, 0.0138, 0.0144], ["In", 0.9906, 0.7781, 0.9963], ["In", 0.2588, 0.4818, 0.0115], ["In", 0.4961, 0.2822, 0.9827], ["In", 0.7697, 0.9855, 0.0214], ["In", 0.5034, 0.7592, 0.0008], ["In", 0.7525, 0.4583, 0.9833], ["Si", 0.4149, 0.4595, 0.7526], ["Si", 0.3137, 0.4012, 0.6029], ["O", 0.6243, 0.8494, 0.7335], ["O", 0.8382, 0.8839, 0.6654], ["O", 0.7503, 0.2511, 0.7218], ["O", 0.5737, 0.6584, 0.4695], ["O", 0.4255, 0.5295, 0.9158], ["Si", 0.5563, 0.3363, 0.6077], ["O", 0.3796, 0.3411, 0.7713], ["Si", 0.4643, 0.0422, 0.8349], ["Si", 0.6142, 0.8375, 0.8261], ["N", 0.5532, 0.7274, 0.8035], ["O", 0.8221, 0.5595, 0.9424], ["Si", 0.6311, 0.1299, 0.5027], ["O", 0.6094, 0.2476, 0.4812], ["O", 0.3983, 0.8449, 0.4506], ["O", 0.5137, 0.0758, 0.8777], ["Si", 0.2876, 0.0098, 0.8898], ["Si", 0.6673, 0.8612, 0.915], ["O", 0.371, 0.9433, 0.9201], ["Si", 0.0638, 0.2983, 0.6924], ["O", 0.5696, 0.8871, 0.9482], ["Si", 0.4494, 0.1635, 0.907], ["Si", 0.0375, 0.1157, 0.5566], ["O", 0.2139, 0.8116, 0.6644], ["O", 0.4722, 0.4502, 0.4987], ["Si", 0.555, 0.5448, 0.931], ["O", 0.0464, 0.6108, 0.4746], ["O", 0.1622, 0.3882, 0.6931], ["N", 0.2134, 0.5203, 0.9538], ["O", 0.9508, 0.3466, 0.7127], ["O", 0.1869, 0.7475, 0.7394], ["O", 0.4691, 0.9947, 0.7441], ["Si", 0.109, 0.4709, 0.8664], ["Si", 0.8665, 0.8443, 0.793], ["Si", 0.6357, 0.0984, 0.5962], ["Si", 0.2383, 0.4961, 0.6833], ["Si", 0.537, 0.932, 0.6414], ["Si", 0.5718, 0.7088, 0.5147], ["O", 0.0318, 0.0219, 0.593], ["O", 0.5579, 0.0282, 0.488], ["O", 0.3235, 0.9665, 0.5084], ["O", 0.8576, 0.6449, 0.8719], ["Si", 0.2921, 0.9185, 0.6578], ["O", 0.5792, 0.0035, 0.6797], ["O", 0.7098, 0.4565, 0.7802], ["Si", 0.2956, 0.7889, 0.763], ["Si", 0.8215, 0.3447, 0.6998], ["Si", 0.9569, 0.2877, 0.8485], ["O", 0.6412, 0.5955, 0.8971], ["O", 0.7658, 0.1188, 0.4885], ["O", 0.2026, 0.3259, 0.6002], ["O", 0.463, 0.7876, 0.5245], ["Si", 0.7307, 0.3607, 0.8139], ["O", 0.6663, 0.3833, 0.8559], ["O", 0.9766, 0.16, 0.8347], ["O", 0.1631, 0.0871, 0.4657], ["O", 0.6121, 0.4326, 0.6353], ["N", 0.3397, 0.3341, 0.9517], ["N", 0.4901, 0.1173, 0.9533], ["O", 0.8225, 0.3711, 0.5582], ["O", 0.4169, 0.8748, 0.6481], ["O", 0.2848, 0.9216, 0.7675], ["O", 0.3289, 0.5009, 0.7188], ["Si", 0.8362, 0.2362, 0.9285], ["Si", 0.4625, 0.9773, 0.9537], ["O", 0.1117, 0.9053, 0.5045], ["Si", 0.3341, 0.4317, 0.5109], ["O", 0.2009, 0.1361, 0.9764], ["Si", 0.424, 0.6728, 0.795], ["O", 0.2604, 0.7588, 0.5055], ["O", 0.6394, 0.1297, 0.5503], ["N", 0.6847, 0.7868, 0.5179], ["O", 0.8118, 0.3348, 0.6514], ["O", 0.5743, 0.3784, 0.5626], ["O", 0.3393, 0.9965, 0.8451], ["O", 0.537, 0.4524, 0.7326], ["Si", 0.6668, 0.1922, 0.7524], ["O", 0.8719, 0.9167, 0.9772], ["N", 0.3013, 0.151, 0.9037], ["Si", 0.7694, 0.6353, 0.9089], ["O", 0.3068, 0.7315, 0.8079], ["Si", 0.4247, 0.2157, 0.7685], ["Si", 0.591, 0.9778, 0.7262], ["Si", 0.9726, 0.0694, 0.8], ["O", 0.8831, 0.9493, 0.4634], ["O", 0.09, 0.0429, 0.776], ["O", 0.5613, 0.6235, 0.9697], ["O", 0.0407, 0.263, 0.6471], ["O", 0.8462, 0.3094, 0.9688], ["O", 0.9351, 0.7355, 0.8077], ["O", 0.7493, 0.7612, 0.9275], ["Si", 0.071, 0.8636, 0.906], ["O", 0.4572, 0.1568, 0.8099], ["N", 0.6092, 0.413, 0.9407], ["O", 0.9174, 0.2804, 0.8942], ["O", 0.1893, 0.8595, 0.5742], ["N", 0.4203, 0.7311, 0.7458], ["O", 0.0966, 0.1849, 0.7149], ["Si", 0.7399, 0.4521, 0.6484], ["O", 0.0897, 0.8113, 0.9491], ["O", 0.9609, 0.9427, 0.9054], ["Si", 0.0299, 0.0833, 0.7343], ["O", 0.8128, 0.8127, 0.5904], ["O", 0.0359, 0.4836, 0.9066], ["Si", 0.7625, 0.8925, 0.6254], ["O", 0.9174, 0.9548, 0.8145], ["O", 0.8785, 0.115, 0.9437], ["Si", 0.9784, 0.6511, 0.5158], ["O", 0.6367, 0.8435, 0.6336], ["O", 0.8696, 0.3837, 0.4748], ["O", 0.5627, 0.6011, 0.5455], ["O", 0.616, 0.219, 0.6174], ["O", 0.083, 0.6937, 0.5435], ["O", 0.0612, 0.5753, 0.8404], ["O", 0.8087, 0.5259, 0.6155], ["O", 0.1691, 0.9487, 0.892], ["O", 0.68, 0.0583, 0.7477], ["Si", 0.1976, 0.0164, 0.505], ["O", 0.2999, 0.3066, 0.4993], ["O", 0.0482, 0.7675, 0.8737], ["O", 0.61, 0.831, 0.8737], ["O", 0.9651, 0.0984, 0.5167], ["O", 0.418, 0.5394, 0.792], ["O", 0.0126, 0.7692, 0.6916], ["O", 0.9157, 0.1194, 0.7589], ["O", 0.41, 0.9191, 0.9938], ["N", 0.8959, 0.7597, 0.5101], ["O", 0.3318, 0.4547, 0.5589], ["Si", 0.1651, 0.9883, 0.5873], ["Si", 0.5767, 0.4745, 0.53], ["Si", 0.6608, 0.5052, 0.7378], ["Si", 0.5628, 0.7409, 0.7508], ["O", 0.0725, 0.3557, 0.8448], ["Si", 0.0698, 0.3185, 0.6051], ["O", 0.711, 0.2332, 0.9112], ["O", 0.5275, 0.0203, 0.6053], ["O", 0.0045, 0.9861, 0.7025], ["N", 0.75, 0.4713, 0.6998], ["Si", 0.929, 0.8723, 0.701], ["O", 0.5481, 0.9524, 0.8156], ["O", 0.5372, 0.2185, 0.7415], ["O", 0.8742, 0.8536, 0.7448], ["O", 0.2946, 0.4877, 0.6394], ["O", 0.7399, 0.8402, 0.8091], ["O", 0.1589, 0.6047, 0.6825], ["O", 0.0119, 0.4534, 0.9853], ["O", 0.7422, 0.0248, 0.6126], ["Si", 0.3716, 0.8437, 0.4965], ["N", 0.1763, 0.083, 0.5484], ["Si", 0.9744, 0.6782, 0.8493], ["O", 0.2438, 0.0035, 0.6247], ["Si", 0.2413, 0.227, 0.9439], ["Si", 0.8218, 0.439, 0.5157], ["O", 0.2931, 0.9983, 0.6957], ["O", 0.5001, 0.2818, 0.8923], ["O", 0.641, 0.6388, 0.7363], ["O", 0.6921, 0.2399, 0.7964], ["O", 0.0092, 0.4388, 0.6011], ["Si", 0.3381, 0.0159, 0.7396], ["O", 0.6931, 0.4696, 0.505], ["O", 0.2408, 0.4553, 0.8801], ["O", 0.3212, 0.1449, 0.7506], ["Si", 0.1538, 0.8024, 0.5331], ["Si", 0.3108, 0.4592, 0.9233], ["Si", 0.0921, 0.4482, 0.9479], ["O", 0.863, 0.3517, 0.8228], ["O", 0.2707, 0.521, 0.4849], ["Si", 0.1422, 0.7335, 0.6943], ["Si", 0.6248, 0.3323, 0.8984], ["N", 0.9088, 0.5395, 0.5362], ["O", 0.4231, 0.3287, 0.6145], ["O", 0.1212, 0.3056, 0.9435], ["Si", 0.8912, 0.4727, 0.5816], ["O", 0.018, 0.2409, 0.5708], ["Si", 0.8024, 0.8206, 0.5418], ["Si", 0.8663, 0.9836, 0.9345], ["O", 0.8142, 0.9566, 0.5379], ["O", 0.7443, 0.9715, 0.9144], ["Si", 0.8583, 0.0268, 0.5014]]}, "structure_after_r2scan": {"lattice_angstrom": [[12.012, 0.0, 0.0], [0.0, 12.012, 0.0], [0.0, 0.0, 33.748]], "sites_fractional": [["In", 0.0188, 0.9919, 0.4315], ["In", 0.2463, 0.2333, 0.4479], ["In", 0.9711, 0.4761, 0.4364], ["In", 0.2059, 0.6446, 0.4549], ["In", 0.4935, 0.9733, 0.4345], ["In", 0.745, 0.2621, 0.4452], ["In", 0.5107, 0.5168, 0.4403], ["In", 0.7589, 0.7691, 0.4606], ["P", 0.1251, 0.3654, 0.4036], ["As", 0.3732, 0.1231, 0.3987], ["P", 0.137, 0.847, 0.4011], ["As", 0.3604, 0.6217, 0.3997], ["P", 0.625, 0.3817, 0.3987], ["As", 0.8788, 0.1376, 0.3996], ["P", 0.6441, 0.8655, 0.4005], ["As", 0.856, 0.6316, 0.4027], ["In", 0.0066, 0.2519, 0.3541], ["In", 0.2404, 0.9911, 0.3567], ["In", 0.9994, 0.7458, 0.3568], ["In", 0.2413, 0.4934, 0.3552], ["In", 0.504, 0.2504, 0.3559], ["In", 0.7497, 0.0031, 0.3567], ["In", 0.506, 0.7524, 0.3577], ["In", 0.7455, 0.5037, 0.3545], ["P", 0.125, 0.125, 0.3114], ["As", 0.375, 0.375, 0.3114], ["P", 0.125, 0.625, 0.3114], ["As", 0.375, 0.875, 0.3114], ["P", 0.625, 0.125, 0.3114], ["As", 0.875, 0.375, 0.3114], ["P", 0.625, 0.625, 0.3114], ["As", 0.875, 0.875, 0.3114], ["In", 0.004, 0.0, 0.2669], ["In", 0.246, 0.25, 0.2669], ["In", 0.004, 0.5, 0.2669], ["In", 0.246, 0.75, 0.2669], ["In", 0.504, 0.0, 0.2669], ["In", 0.746, 0.25, 0.2669], ["In", 0.504, 0.5, 0.2669], ["In", 0.746, 0.75, 0.2669], ["P", 0.125, 0.375, 0.2225], ["As", 0.375, 0.125, 0.2225], ["P", 0.125, 0.875, 0.2225], ["As", 0.375, 0.625, 0.2225], ["P", 0.625, 0.375, 0.2225], ["As", 0.875, 0.125, 0.2225], ["P", 0.625, 0.875, 0.2225], ["As", 0.875, 0.625, 0.2225], ["In", 0.004, 0.25, 0.178], ["In", 0.246, 0.0, 0.178], ["In", 0.004, 0.75, 0.178], ["In", 0.246, 0.5, 0.178], ["In", 0.504, 0.25, 0.178], ["In", 0.746, 0.0, 0.178], ["In", 0.504, 0.75, 0.178], ["In", 0.746, 0.5, 0.178], ["P", 0.125, 0.125, 0.1335], ["As", 0.375, 0.375, 0.1335], ["P", 0.125, 0.625, 0.1335], ["As", 0.375, 0.875, 0.1335], ["P", 0.625, 0.125, 0.1335], ["As", 0.875, 0.375, 0.1335], ["P", 0.625, 0.625, 0.1335], ["As", 0.875, 0.875, 0.1335], ["In", 0.0065, 0.0004, 0.0905], ["In", 0.2536, 0.2422, 0.0924], ["In", 0.9995, 0.5085, 0.0865], ["In", 0.2421, 0.7513, 0.0892], ["In", 0.5017, 0.0039, 0.0894], ["In", 0.7386, 0.2562, 0.0882], ["In", 0.509, 0.4976, 0.0871], ["In", 0.7596, 0.7343, 0.0883], ["P", 0.1277, 0.3635, 0.0521], ["As", 0.3975, 0.1513, 0.0466], ["P", 0.1221, 0.8788, 0.0442], ["As", 0.3742, 0.6266, 0.0448], ["P", 0.6217, 0.3708, 0.0374], ["As", 0.8878, 0.141, 0.0463], ["P", 0.6217, 0.8618, 0.0492], ["As", 0.8696, 0.6167, 0.0345], ["In", 0.0049, 0.2741, 0.9974], ["In", 0.2585, 0.016, 0.0144], ["In", 0.9836, 0.7756, 0.9961], ["In", 0.2529, 0.4781, 0.0089], ["In", 0.4878, 0.2776, 0.9811], ["In", 0.7643, 0.9852, 0.021], ["In", 0.4987, 0.7541, 0.9992], ["In", 0.7473, 0.4487, 0.9809], ["Si", 0.4007, 0.4463, 0.7522], ["Si", 0.3035, 0.3911, 0.6031], ["O", 0.6077, 0.838, 0.7321], ["O", 0.8195, 0.8683, 0.6649], ["O", 0.732, 0.2391, 0.7201], ["O", 0.5779, 0.6523, 0.4695], ["O", 0.4185, 0.5232, 0.9129], ["Si", 0.5458, 0.3276, 0.6075], ["O", 0.3644, 0.3284, 0.7709], ["Si", 0.4466, 0.0294, 0.8345], ["Si", 0.5992, 0.8266, 0.8248], ["N", 0.5383, 0.716, 0.8027], ["O", 0.8149, 0.556, 0.9418], ["Si", 0.6233, 0.1221, 0.5024], ["O", 0.607, 0.2418, 0.4816], ["O", 0.3924, 0.8378, 0.45], ["O", 0.4997, 0.0639, 0.8767], ["Si", 0.2713, 0.0056, 0.891], ["Si", 0.6543, 0.8548, 0.9144], ["O", 0.3524, 0.9387, 0.922], ["Si", 0.0492, 0.2848, 0.6905], ["O", 0.5528, 0.8765, 0.9465], ["Si", 0.4398, 0.1544, 0.906], ["Si", 0.0281, 0.1105, 0.5542], ["O", 0.1975, 0.7976, 0.6614], ["O", 0.4651, 0.4474, 0.4992], ["Si", 0.5477, 0.5376, 0.9288], ["O", 0.0372, 0.6012, 0.4749], ["O", 0.1463, 0.3761, 0.692], ["N", 0.2047, 0.5181, 0.9514], ["O", 0.9358, 0.3301, 0.7114], ["O", 0.1725, 0.7428, 0.7374], ["O", 0.4515, 0.9829, 0.7407], ["Si", 0.0984, 0.4658, 0.8639], ["Si", 0.851, 0.8371, 0.7916], ["Si", 0.6248, 0.0892, 0.5956], ["Si", 0.2234, 0.4839, 0.6833], ["Si", 0.5216, 0.9246, 0.64], ["Si", 0.5669, 0.704, 0.5148], ["O", 0.0187, 0.0175, 0.5907], ["O", 0.5414, 0.0263, 0.4885], ["O", 0.3152, 0.9561, 0.5084], ["O", 0.852, 0.6454, 0.8722], ["Si", 0.2734, 0.9077, 0.6572], ["O", 0.5679, 0.994, 0.6781], ["O", 0.6944, 0.4464, 0.7792], ["Si", 0.281, 0.777, 0.7625], ["Si", 0.8063, 0.3316, 0.6988], ["Si", 0.9474, 0.2803, 0.8449], ["O", 0.6355, 0.5888, 0.8956], ["O", 0.7546, 0.1017, 0.4864], ["O", 0.1926, 0.3156, 0.5998], ["O", 0.4509, 0.7723, 0.5233], ["Si", 0.7184, 0.3498, 0.8121], ["O", 0.6579, 0.3725, 0.8546], ["O", 0.97, 0.1536, 0.8304], ["O", 0.1601, 0.0808, 0.4649], ["O", 0.6008, 0.4246, 0.6349], ["N", 0.3315, 0.3331, 0.9508], ["N", 0.4804, 0.11, 0.9523], ["O", 0.8133, 0.3627, 0.5589], ["O", 0.4004, 0.8708, 0.6477], ["O", 0.2744, 0.9094, 0.7698], ["O", 0.3128, 0.4879, 0.7191], ["Si", 0.8306, 0.2271, 0.9257], ["Si", 0.4498, 0.9706, 0.9538], ["O", 0.1031, 0.8997, 0.5031], ["Si", 0.3282, 0.4228, 0.5117], ["O", 0.1909, 0.1412, 0.9776], ["Si", 0.4095, 0.6597, 0.7941], ["O", 0.2495, 0.751, 0.5045], ["O", 0.6358, 0.1202, 0.5498], ["N", 0.6709, 0.7933, 0.5178], ["O", 0.7978, 0.3245, 0.6503], ["O", 0.5644, 0.3714, 0.5625], ["O", 0.3221, 0.9864, 0.8465], ["O", 0.5222, 0.4396, 0.7316], ["Si", 0.6497, 0.1806, 0.7512], ["O", 0.8653, 0.9131, 0.9769], ["N", 0.2914, 0.1466, 0.9039], ["Si", 0.7618, 0.6317, 0.9083], ["O", 0.2905, 0.7149, 0.8066], ["Si", 0.4073, 0.2024, 0.7676], ["Si", 0.575, 0.9666, 0.7247], ["Si", 0.9591, 0.0604, 0.7968], ["O", 0.8788, 0.9382, 0.4625], ["O", 0.0743, 0.0269, 0.7725], ["O", 0.5511, 0.6156, 0.9677], ["O", 0.0273, 0.2508, 0.645], ["O", 0.8427, 0.3, 0.9659], ["O", 0.9229, 0.7312, 0.8068], ["O", 0.737, 0.7559, 0.9275], ["Si", 0.0578, 0.8557, 0.9045], ["O", 0.4387, 0.1427, 0.809], ["N", 0.6017, 0.4057, 0.9387], ["O", 0.9071, 0.273, 0.8904], ["O", 0.1779, 0.8546, 0.573], ["N", 0.4048, 0.7186, 0.7452], ["O", 0.0837, 0.1704, 0.712], ["Si", 0.7284, 0.4431, 0.6481], ["O", 0.0776, 0.8022, 0.9473], ["O", 0.9393, 0.9214, 0.9027], ["Si", 0.0152, 0.0694, 0.7309], ["O", 0.7987, 0.8017, 0.5899], ["O", 0.0261, 0.4789, 0.9043], ["Si", 0.7458, 0.8801, 0.6245], ["O", 0.8989, 0.9499, 0.8125], ["O", 0.8766, 0.1059, 0.9395], ["Si", 0.9681, 0.6425, 0.5156], ["O", 0.6186, 0.8332, 0.6317], ["O", 0.8644, 0.3751, 0.4755], ["O", 0.5619, 0.5956, 0.5454], ["O", 0.6052, 0.2099, 0.6167], ["O", 0.0713, 0.6895, 0.5428], ["O", 0.05, 0.5696, 0.8378], ["O", 0.799, 0.5177, 0.6158], ["O", 0.1495, 0.9517, 0.8939], ["O", 0.6626, 0.0466, 0.7472], ["Si", 0.1912, 0.0094, 0.5044], ["O", 0.2995, 0.2963, 0.5002], ["O", 0.0477, 0.7618, 0.8706], ["O", 0.6011, 0.8242, 0.8725], ["O", 0.9569, 0.0946, 0.5139], ["O", 0.4061, 0.5263, 0.7913], ["O", 0.9969, 0.756, 0.6902], ["O", 0.9022, 0.109, 0.7555], ["O", 0.4023, 0.916, 0.995], ["N", 0.8807, 0.7466, 0.5093], ["O", 0.3236, 0.4465, 0.5596], ["Si", 0.1519, 0.9828, 0.5864], ["Si", 0.5708, 0.4682, 0.5304], ["Si", 0.6458, 0.4939, 0.7367], ["Si", 0.5472, 0.7295, 0.7498], ["O", 0.0617, 0.3509, 0.8419], ["Si", 0.0596, 0.3095, 0.6039], ["O", 0.7032, 0.2235, 0.9104], ["O", 0.5145, 0.0131, 0.6039], ["O", 0.9877, 0.9729, 0.6992], ["N", 0.7368, 0.4595, 0.6995], ["Si", 0.9129, 0.8589, 0.6994], ["O", 0.5281, 0.9391, 0.8144], ["O", 0.5198, 0.2057, 0.7408], ["O", 0.8594, 0.8435, 0.7435], ["O", 0.2822, 0.4765, 0.6398], ["O", 0.7236, 0.8312, 0.8067], ["O", 0.1445, 0.5927, 0.6827], ["O", 0.0038, 0.4478, 0.9832], ["O", 0.7286, 0.013, 0.6125], ["Si", 0.3624, 0.8339, 0.4957], ["N", 0.1669, 0.0762, 0.5473], ["Si", 0.9669, 0.6748, 0.8478], ["O", 0.2262, 0.9963, 0.6251], ["Si", 0.2332, 0.2261, 0.9431], ["Si", 0.8148, 0.4298, 0.5164], ["O", 0.2662, 0.9789, 0.6972], ["O", 0.4925, 0.2714, 0.8912], ["O", 0.6249, 0.6272, 0.7353], ["O", 0.6768, 0.2295, 0.795], ["O", 1.0, 0.4307, 0.6017], ["Si", 0.32, 0.0021, 0.7396], ["O", 0.6864, 0.4597, 0.5049], ["O", 0.2306, 0.4513, 0.8779], ["O", 0.3039, 0.1319, 0.7496], ["Si", 0.1435, 0.7966, 0.5319], ["Si", 0.3019, 0.457, 0.9209], ["Si", 0.0833, 0.4463, 0.9456], ["O", 0.8517, 0.3413, 0.8189], ["O", 0.2596, 0.5084, 0.4857], ["Si", 0.1273, 0.7225, 0.6928], ["Si", 0.617, 0.3223, 0.8972], ["N", 0.9016, 0.5302, 0.5367], ["O", 0.4129, 0.3188, 0.6146], ["O", 0.1136, 0.3035, 0.9407], ["Si", 0.8819, 0.4646, 0.5821], ["O", 0.0096, 0.2362, 0.5681], ["Si", 0.7922, 0.8139, 0.5413], ["Si", 0.8547, 0.9744, 0.9333], ["O", 0.8179, 0.9479, 0.5382], ["O", 0.7284, 0.967, 0.9163], ["Si", 0.8523, 0.0166, 0.5001]]}, "definitions": "The barrier for holes is the channel's valence edge less the insulator's, and that for electrons is the insulator's conduction edge less the channel's. By our own rule, the glass's valence edge passes over one filled level for every 20 anions, which in oxides usually puts it 0.2 to 0.7 eV under the highest, and with nitrogen can put it further. Its conduction edge passes over up to as many empty levels that are spread over fewer than ten atoms.", "run_times": ["r²SCAN and HSE06 on the channel's crystal in our DFT code (8 atoms): 118 s on 16 vCPUs (AMD EPYC).", "melt, quench and vibrations of the glass with PET-MAD, 6 runs (119 atoms): 1,652 to 2,579 s each on 4 vCPUs (AMD EPYC).", "r²SCAN relaxation of the glass in our DFT code, 6 runs (119 atoms): 101 to 241 s each on 16 vCPUs (AMD EPYC, Intel Xeon).", "levels of the glass in our DFT code, once with HSE06 and twice with dielectric-dependent PBE0, 6 runs (119 atoms): 208 to 285 s each on 16 vCPUs (AMD EPYC).", "melt and quench of the insulator on the channel with PET-MAD, 10 runs (268 atoms): 593 to 1,641 s each on 16 vCPUs (AMD EPYC, Intel Xeon).", "r²SCAN relaxation of the stack in our DFT code, 10 runs (268 atoms): 239 to 517 s each on 16 vCPUs (AMD EPYC, Intel Xeon)."]}